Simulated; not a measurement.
{"formula": "LaScAl2", "space_group": "P4/mmm", "property": "relaxed structure and formation energy", "method": {"name": "r²SCAN", "program": "dft", "known_error": "On alloys and other crystals with few anions or none in our tests, it missed measured formation enthalpies by 0.05 eV per atom and volumes by 1.5% on average. Its competing phases and elements may have used any of our builds. Put on one zero, their energies agreed within 0.13 meV per atom in nine of ten, but about one magnetic run in fifty ended in another state."}, "notes": ["A learned potential took the relaxation's first steps, and DFT finished it. No distortion of lower symmetry was looked for, except any that an order of spins or orbitals brings, so the crystal may be unstable against one.", "The hull is built from a list of measured and predicted phases of these elements, in the same method. Most of those were relaxed by a learned potential and then loosely by DFT, which in a few left the potential's cell as it was.", "In our tests the cohesive energies of 22 transition metals missed by 0.4 eV per atom on average, and a compound carries its elements' errors in proportion.", "The states at the Fermi level are averaged over about 0.1 eV.", "The formation energy is relative to double hcp La, hcp Sc (ferromagnetic in r²SCAN, unlike the real metal; the moments lower that metal by about 40 meV per Sc atom) and fcc Al.", "Our list of phases has no other structure of this formula, so none was compared."], "structure": {"cell": {"a": 3.586, "c": 7.236}, "sites": [["La", "1a", 0, 0, 0], ["Sc", "1b", 0, 0, 0.5], ["Al", "2h", 0.5, 0.5, 0.2952]], "relaxed_in": "r²SCAN", "before_relaxation": {"source": "a calculated one from the Alexandria database", "space_group": "P4/mmm", "cell": {"a": 3.576, "c": 7.253}, "sites": [["La", "1a", 0, 0, 0], ["Sc", "1b", 0, 0, 0.5], ["Al", "2h", 0.5, 0.5, 0.292]]}}, "values": {"formation_energy_eV_per_atom": -0.421, "energy_above_hull_meV_per_atom": 51, "cohesive_energy_eV_per_atom": 4.21, "band_gap_eV": 0.0, "states_at_fermi_level_per_eV_per_atom": 0.49, "unenhanced_sommerfeld_coefficient_mJ_per_K2_per_mol_of_atoms": 1.15, "density_g_per_cm3": 4.24, "volume_Å3_per_atom": 23.26, "magnetic_order": "none", "dimensions_of_bonding": 3, "is_polar": false, "nearest_neighbours_Å": {"Sc–Al": 2.94, "La–Al": 3.32}, "neighbours": {"La": "8 Al at 3.32 Å, 4 La at 3.59 Å and 2 Sc at 3.62 Å", "Sc": "8 Al at 2.94 Å, 4 Sc at 3.59 Å and 2 La at 3.62 Å", "Al": "4 Sc at 2.94 Å, 1 Al at 2.96 Å and 4 La at 3.32 Å"}, "lowest_mixture_of_other_formulas": [{"formula": "LaAl", "space_group": "Cmcm", "share_of_atoms": 0.5, "formation_energy_eV_per_atom": -0.466, "structure_is_from": "the Materials Project"}, {"formula": "ScAl", "space_group": "Pbam", "share_of_atoms": 0.5, "formation_energy_eV_per_atom": -0.479, "structure_is_from": "OQMD"}], "energy_above_that_mixture_meV_per_atom": 51}, "notes_on_the_results": {"notes": ["The relaxed crystal is itself among the listed phases, one from Alexandria.", "No lower state came from starting with parallel or opposed spins."]}, "run_times": {"relaxation_and_ground_state": ["The learned potential PET-MAD, first guess at the structure, which DFT may not use (4 atoms): 9 s on 4 vCPUs (AMD EPYC).", "r²SCAN single point, 11 runs: from 4 s (4 atoms, 392 k-points, light settings) to 13 s (8 atoms, 192 k-points, spin-polarised, light settings) on 4 vCPUs (AMD EPYC), summing to 92 s.", "r²SCAN relaxation (4 atoms, 432 k-points, 5 steps): 12 s on 4 vCPUs (AMD EPYC).", "r²SCAN relaxation (4 atoms, 2,250 k-points, 4 steps): 9 s on 16 vCPUs (AMD EPYC).", "r²SCAN single point with band energies (4 atoms, 486 k-points, bands at 234 k-points): 10 s on 4 vCPUs (AMD EPYC).", "Together these used 11 vCPU-minutes."]}}